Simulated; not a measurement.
{"reaction": "AlH2(OiPr) → AlH + iPrOH", "what": "Reductive elimination of H–OiPr from dihydrido(isopropoxo)aluminium, in the gas", "ligands": {"OiPr": "isopropoxo"}, "about": "Each species is calculated as one uncharged molecule in vacuum, in its lowest form found, whatever its form in a real solid, liquid or vapour. Molecules are chosen to fill series, and some have never been made.", "series": ["Reductive elimination of H–OiPr from MH2(OiPr), in the gas", "Reductive elimination of H–X from AlH2X, in the gas"], "method": {"program": "The DFT code, in Gaussian basis sets, with all electrons and scalar relativity (X2C).", "structures": "Shapes, conformers and spins were searched with the learned potential OrbMol-v2. The lowest few of each spin were then relaxed in PBE0-D3(BJ), which also gave the harmonic vibrations. That used x2c-TZVPPall on C and H, and the energies' basis on other atoms.", "energies": "Single points on those structures, each with a search for lower electronic states, in x2c-TZVPPall (quadruple zeta from K on) with added diffuse functions, and with no counterpoise correction. Open shells are unrestricted, and so is a singlet where that lowers it. Each species has the spin that is lowest in ωB97M-V, which is the main method. ωB97M(2) is a double hybrid.", "CCSD(T)": "On restricted Hartree–Fock orbitals, in x2c-TZVPPall, plus MP2's change on going to x2c-QZVPPall with added diffuse functions. Hf to Hg instead have cc-pwCVTZ-PP and cc-pwCVQZ-PP, with core potentials. The valence is correlated, with any shells just under it, and the rest is frozen. It isn't extrapolated to a complete basis.", "thermal_terms": "An ideal gas at 1 bar, of rigid rotors with PBE0-D3(BJ)'s unscaled harmonic vibrations. The entropy of modes under about 100 cm⁻¹ is damped by Grimme's formula. Only one conformer counts, so entropies and free energies of floppy molecules are rough. All the methods share these terms, and the spin–orbit shift.", "charges_and_bond_orders": "Intrinsic charges and spin populations come from the DFT code's own form of intrinsic atomic orbitals, and bond orders are Wiberg–Mayer indices in similar orbitals.", "spin_orbit_coupling": "Only degenerate radicals' first-order lowering is counted, from their PBE0 orbitals, or for a free atom from the DFT code's built-in PBE atom."}, "check_against_measurements": "This reaction counts as unchecked, as the check had too few cases like it. On 16 measured enthalpies of reductive elimination (of H2, CH4, SiH4 or a halogen, mostly from groups 13 and 14), ωB97M-V is off by a mean of 11 kJ/mol (3.7%), and passes the marks that were set beforehand.", "check_of_the_search": "Of 139 random reactions that were searched again, with 2.5 times the effort and other random starts, 0 of 263 species and 2 of 32 saddles came out over 4 kJ/mol lower. The largest fall in a barrier was 41 kJ/mol (13%). The reaction enthalpies moved by a mean of 0.1 kJ/mol (0.04%). That leaves out 1 whose repeat hadn't ended.", "products_less_reactants": {"enthalpy_at_298_K_kJ_per_mol": {"ωB97M-V": 248.6, "PBE0-D3(BJ)": 250.6, "r²SCAN-D4": 274.9, "ωB97M(2)": 251.1, "CCSD(T)": 251.7}, "agreement": "The 5 values agree on its sign. They span 26 kJ/mol, or 11% of ωB97M-V's.", "its_parts_kJ_per_mol": {"ωB97M-V electronic energy": 245.2, "spin–orbit shift": 0.0, "PBE0-D3(BJ) zero-point energy": 0.6, "heating to 298 K": 2.8}, "PBE0-D3(BJ)_entropy_at_298_K_J_per_mol_K": 141, "ωB97M-V_Gibbs_energy_at_1_bar_kJ_per_mol": {"298 K": 207, "500 K": 177, "700 K": 148}, "D3(BJ)_dispersion's_part_of_PBE0's_value_kJ_per_mol": 5.3}, "barrier": {"path": "One step, in the reactant's spin, in which a hydrogen moves from the centre to the ligand, which leaves. No other mechanism was searched, and one may be faster.", "search": "It's the lowest found in 24 tries with the learned potential OrbMol-v2, refined in PBE0-D3(BJ). Only the potential's own saddle, which lies close by, was followed downhill to both sides.", "check_against_measurements": "This reaction counts as unchecked, as the check had too few cases like it. A check on 9 measured activation energies (of β-hydride elimination from alkyls of B, Al and Ga, and of the decay of SiH4, Si2H6 and GeH4) missed its marks, as only 5 gave a saddle in PBE0. With ωB97M-V added for such saddles, 9 of the same cases give one, and ωB97M-V is off by a mean of 10 kJ/mol (6.3%), and most on Si2H6, whose saddle lies under its products. Its changes between like molecules are 83% off, and too few are clear for a verdict.", "from_the_separate_reactants_to_the_saddle_without_tunnelling": {"enthalpy_at_298_K_kJ_per_mol": {"ωB97M-V": 295.7, "PBE0-D3(BJ)": 280.2, "r²SCAN-D4": 279.2, "ωB97M(2)": 299.4, "CCSD(T)": 295.6}, "agreement": "The 5 values agree on its sign. They span 20 kJ/mol, or 7% of ωB97M-V's.", "its_parts_kJ_per_mol": {"ωB97M-V electronic energy": 304.5, "spin–orbit shift": 0.0, "PBE0-D3(BJ) zero-point energy": -8.9, "heating to 298 K": 0.2}, "PBE0-D3(BJ)_entropy_at_298_K_J_per_mol_K": 7, "ωB97M-V_Gibbs_energy_at_1_bar_kJ_per_mol": {"298 K": 294, "500 K": 293, "700 K": 292}, "D3(BJ)_dispersion's_part_of_PBE0's_value_kJ_per_mol": -0.8}, "saddle_in_PBE0-D3(BJ)": {"imaginary_wavenumber_cm⁻¹": 1511, "breaking": [{"bond": "Al–H", "length_Å": 1.723, "order": 0.62}, {"bond": "Al–O", "length_Å": 1.832, "order": 0.72}], "forming": [{"bond": "O–H", "length_Å": 1.307, "order": 0.33}], "moving_hydrogen's_intrinsic_charge_e": 0.17, "centre's_intrinsic_charge_e": 0.45, "atoms_Å": "Al 0.000 0.000 0.000; H 1.065 -1.341 0.187; H -0.291 1.594 0.045; C 3.115 1.548 -0.704; C 3.081 0.120 -0.211; C 4.057 -0.782 -0.931; O 1.744 -0.391 -0.400; H 2.349 2.151 -0.213; H 4.088 1.998 -0.499; H 2.941 1.581 -1.782; H 3.290 0.101 0.864; H 5.081 -0.436 -0.777; H 3.982 -1.806 -0.563; H 3.848 -0.785 -2.002"}}, "rates": {"method": "Transition-state theory for this one path, with no tunnelling or recrossing. It's capped where the step or its reverse would outrun the collisions of hard spheres 5 Å across. It's the forward rate alone, in the high-pressure limit, so a small molecule at a reactor's pressure can be far slower, and a surface far faster. The rates aren't checked against measurements, and an error of 10 kJ/mol changes one 8-fold at 300 °C. The methods share their entropies, whose error can be tenfold too, and isn't in the spread.", "200 °C": {"log10_of_the_rate_per_s": {"ωB97M-V": -19.3, "PBE0-D3(BJ)": -17.6, "r²SCAN-D4": -17.5, "ωB97M(2)": -19.7, "CCSD(T)": -19.3}, "spread_across_methods_in_powers_of_ten": 2.2, "in_ωB97M-V": {"set_by": "the saddle", "ΔH_kJ_per_mol": 295, "log10_of_the_prefactor_of_exp(−ΔH/RT)_per_s": 13.3}}, "300 °C": {"log10_of_the_rate_per_s": {"ωB97M-V": -13.5, "PBE0-D3(BJ)": -12.1, "r²SCAN-D4": -12.0, "ωB97M(2)": -13.9, "CCSD(T)": -13.5}, "spread_across_methods_in_powers_of_ten": 1.8, "in_ωB97M-V": {"set_by": "the saddle", "ΔH_kJ_per_mol": 295, "log10_of_the_prefactor_of_exp(−ΔH/RT)_per_s": 13.4}}, "400 °C": {"log10_of_the_rate_per_s": {"ωB97M-V": -9.5, "PBE0-D3(BJ)": -8.3, "r²SCAN-D4": -8.2, "ωB97M(2)": -9.8, "CCSD(T)": -9.5}, "spread_across_methods_in_powers_of_ten": 1.6, "in_ωB97M-V": {"set_by": "the saddle", "ΔH_kJ_per_mol": 295, "log10_of_the_prefactor_of_exp(−ΔH/RT)_per_s": 13.4}}}, "species": [{"species": "AlH2(OiPr)", "name": "dihydrido(isopropoxo)aluminium", "formula": "C3H9AlO", "spin": "singlet", "starts_relaxed": {"by the learned potential": 32, "by DFT, until clearly higher": 3}, "in_PBE0-D3(BJ)": {"bonds_to_the_centre": [{"ligand": "H", "count": 2, "distances_Å": {"Al–H": 1.584}, "bond_order": 0.89, "relaxed_force_constant_N_per_m": 211, "ligand's_intrinsic_charge_e": -0.25}, {"ligand": "OiPr", "count": 1, "distances_Å": {"Al–O": 1.687}, "bond_order": 0.84, "relaxed_force_constant_N_per_m": 408, "ligand's_intrinsic_charge_e": -0.48}], "angles_degrees": {"H–Al–H": [125], "H–Al–O": [117, 119]}, "centre's_charge_e": {"intrinsic": 0.96, "Bader": 2.31}, "dipole_moment_D": 0.94, "highest_filled_level_eV": -8.03, "orbital_gap_eV": 6.99, "zero_point_energy_kJ_per_mol": 293.1, "entropy_at_298_K_J_per_mol_K": 351, "strongest_harmonic_infrared_bands_[cm⁻¹,km/mol]": [[610, 215], [776, 256], [1201, 141], [1919, 146], [1956, 185]], "atoms_Å": "Al 0.000 0.000 0.000; H 0.021 -0.621 1.457; H -1.295 0.211 -0.872; C 3.324 1.866 -0.152; C 2.793 0.449 -0.233; C 3.622 -0.413 -1.164; O 1.461 0.479 -0.693; H 2.720 2.467 0.530; H 4.356 1.875 0.204; H 3.292 2.333 -1.139; H 2.826 0.006 0.774; H 4.661 -0.458 -0.831; H 3.229 -1.431 -1.201; H 3.598 0.000 -2.175"}}, {"species": "AlH", "name": "aluminium monohydride", "formula": "HAl", "spin": "singlet", "spins_tried": ["singlet", "triplet"], "starts_relaxed": {"by the learned potential": 14, "by DFT, until clearly higher": 2}, "in_PBE0-D3(BJ)": {"bonds_to_the_centre": [{"ligand": "H", "count": 1, "distances_Å": {"Al–H": 1.665}, "bond_order": 0.94, "relaxed_force_constant_N_per_m": 153, "ligand's_intrinsic_charge_e": -0.26}], "centre's_charge_e": {"intrinsic": 0.26, "Bader": 0.78}, "dipole_moment_D": 0.12, "highest_filled_level_eV": -5.83, "orbital_gap_eV": 4.01, "zero_point_energy_kJ_per_mol": 9.8, "entropy_at_298_K_J_per_mol_K": 188, "strongest_harmonic_infrared_bands_[cm⁻¹,km/mol]": [[1635, 704]], "atoms_Å": "Al 0.000 0.000 0.000; H -1.273 0.524 0.938"}}, {"species": "iPrOH", "name": "isopropanol", "formula": "C3H8O", "smiles": "CC(C)O", "spin": "singlet"}], "run_times": ["search over shapes, conformers and spins, with the learned potential OrbMol-v2, 3 runs (2 to 14 atoms): 13 to 57 s each on 4 vCPUs (AMD EPYC, Intel Xeon).", "PBE0-D3(BJ) relaxations and vibrations, in the DFT code, 3 runs (2 to 14 atoms): 14 to 137 s each on 4 vCPUs (AMD EPYC).", "single points in four functionals, with PBE0's charges and bond orders, in the DFT code, 4 runs (2 to 14 atoms): 17 to 128 s each on 4 vCPUs (AMD EPYC).", "CCSD(T) in a triple-zeta basis, and MP2 in a quadruple-zeta one, in the DFT code, 2 runs (14 atoms): 38 to 43 s each on 16 vCPUs (AMD EPYC).", "CCSD(T) in a triple-zeta basis, and MP2 in a quadruple-zeta one, in the DFT code (2 atoms): 6 s on 4 vCPUs (AMD EPYC).", "CCSD(T) in a triple-zeta basis, and MP2 in a quadruple-zeta one, in the DFT code (12 atoms): 17 s on 8 vCPUs (AMD EPYC).", "search for the saddle point, with the learned potential OrbMol-v2 (14 atoms): 355 s on 4 vCPUs (AMD EPYC).", "PBE0-D3(BJ) saddle search and vibrations, in the DFT code (14 atoms): 129 s on 4 vCPUs (AMD EPYC)."]}